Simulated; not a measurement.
{"formula": "HfN", "space_group": "Fm-3m", "property": "the elastic constants, and the bulk, shear and Young's moduli", "method": {"name": "small strains, starting from the crystal as relaxed in revTPSS", "program": "VASP 6.6.1", "run_in": "revTPSS", "as_run": ["VASP strained the relaxed crystal, in revTPSS."], "in_general": "The cell is strained slightly along each independent direction, its atoms are relaxed, and the elastic constants are read from the stresses, in the ground state's own method and magnetic order. The moduli are Hill's means for a dense polycrystal at 0 K. They say how a perfect crystal gives at first, and nothing of when it yields or breaks. Our DFT code, VASP or ABINIT gives the forces and stresses, and our own scripts fit the constants to them. Outside our DFT code they also relax the atoms, and they correct VASP's stress for its cutoff."}, "notes": ["VASP strained the relaxed crystal, in revTPSS."], "values": {"bulk_modulus_in_GPa": 286, "shear_modulus_in_GPa": 162, "Young's_modulus_in_GPa": 409}, "structure": {"cell": {"a": 4.522}, "sites": [["Hf", "4a", 0, 0, 0], ["N", "4b", 0.5, 0.5, 0.5]], "relaxed_in": "revTPSS", "starting_structure": "a measured one from the Crystallography Open Database"}, "notes_on_the_results": {"notes": ["Elastic constants in GPa (atoms relaxed under strains of about 2%): C₁₁ = 636, C₁₂ = 110, C₄₄ = 116.", "A polycrystal, by Hill's mean: bulk modulus 286 GPa, shear modulus 162 GPa, Young's modulus 409 GPa, Poisson's ratio 0.26."]}, "run_times": {"this_calculation": ["The learned potential PET-OMat, finite-difference Hessian to precondition DFT's relaxation, 2 runs (2 atoms): 1 s each on 4 vCPUs (AMD EPYC).", "VASP, revTPSS relaxation in a fixed cell for the elastic constants, 2 runs (2 atoms, 26×26×26 k-mesh, 1 step): 2.2 to 2.7 min each on 16 vCPUs.", "Together these used 80 vCPU-minutes."]}}